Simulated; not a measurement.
{"formula": "URuH5", "space_group": "Immm", "property": "plasma frequency and Fermi velocity", "method": {"name": "r²SCAN", "program": "The DFT code and BoltzTraP2 26.3.1", "known_error": "In our tests on 28 metals, its plasma frequencies missed the measured ones by 13% in the median and were mostly too high, most of all in the magnets Fe and FeSn, at 1.7 and 2.6 times the measured."}, "notes": ["BoltzTraP2 interpolated the bands from 1880 irreducible k-points. The sums over the Fermi surface are at 300 K, without spin–orbit coupling. The plasma frequency is Drude's, unscreened. All electrons are taken to have one mean free path λ, which isn't calculated. Correlations that make electrons heavier are left out.", "In reality an actinide's 5f bands are much changed by spin–orbit coupling and by correlation, which are left out, so these figures are only a rough guide wherever those bands reach the Fermi level.", "These are the figures of the magnetic order that is given, and can change much with that order.", "The remaining notes are on the crystal's structure and ground state.", "A partly filled 5f shell has several states in r²SCAN, and a calculation can end in one that is up to 0.1 eV per atom above the lowest, with another gap and another ranking of the magnetic orders. In our tests, r²SCAN's volumes for metals with moments on uranium ran from 4% too small to 7% too large.", "DFT can miss strong correlation in the 5f bands of uranium, so the real states at the Fermi level may be quite different.", "r²SCAN can give a metal moments that are too large, or that the real one lacks, and can choose the wrong order."], "caution": "The crystal's structure or ground state is in some doubt; see the notes after the results.", "values": {"plasma_frequency_eV": 2.99, "rms_fermi_velocity_1e5_m_per_s": 2.92, "resistivity_times_mean_free_path_1e-16_ohm_m2": 21.4, "lowest_plasma_frequency_eV": 0.36, "highest_plasma_frequency_eV": 4.66, "resistivity_times_mean_free_path_along_best_axis_1e-16_ohm_m2": 11.2, "resistivity_times_mean_free_path_along_worst_axis_1e-16_ohm_m2": 335}, "structure": {"cell": {"a": 3.811, "b": 4.73, "c": 6.759}, "sites": [["U", "2a", 0, 0, 0], ["Ru", "2c", 0.5, 0.5, 0], ["H", "2d", 0.5, 0, 0.5], ["H", "8l", 0, 0.263, 0.33]], "relaxed_in": "r²SCAN", "starting_structure": "a calculated one from the Alexandria database"}, "ground_state": {"method": "r²SCAN", "program": "dft", "energy_above_hull_meV_per_atom": 0, "magnetic_order": "antiferromagnetic"}, "notes_on_the_results": {"notes": ["The plasma frequency is 4.66 eV along a, 2.24 along b and 0.36 along c, with a root mean square of 2.99. On their own k-mesh, these sums have 0.35 states per eV and atom at the Fermi level.", "The resistivity times λ is 11.2 × 10⁻¹⁶ Ω m² along a, 21.0 along b and 335 along c, with a harmonic mean of 21.4.", "The remaining notes are on the crystal's structure and ground state.", "The ground state's moments on uranium are the spins alone, without the orbital moments that spin–orbit coupling brings. The real moments on uranium, and their order, may be quite different, and in many such metals they vanish."]}, "run_times": {"this_property": ["r²SCAN single point with band energies, 8 runs (14 atoms, 768 k-points, spin-polarised): from 13 s (bands at 288 k-points) to 39 s (bands at 940 k-points) on 16 vCPUs (Intel Xeon), summing to 3.7 min.", "BoltzTraP2, band interpolation and Boltzmann transport, 4 runs (14 atoms, 10 bands): from 6 s (108 irreducible k-points) to 22 s (1,880 irreducible k-points) on 4 vCPUs (Intel Xeon), summing to 43 s.", "Together these used 62 vCPU-minutes."]}}